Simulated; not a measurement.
{"formula": "C6H16Cl2N2O3", "space_group": "P2_1", "property": "spin–orbit splittings at the band edges", "method": {"name": "r²SCAN with spin–orbit coupling", "program": "dft", "known_error": "In our tests on 11 semiconductors with no atom heavier than tellurium, r²SCAN's split-off energies were typically 5% under the measured ones (in Carrier and Wei, arXiv:cond-mat/0403409), while its gaps are usually too narrow, and its spin splittings have had only one test against measurement (Sakano et al., arXiv:1205.3005)."}, "notes": ["The bands, and so the gap, were made self-consistent with spin–orbit coupling, with no atom moved.", "Coordinates of k are in the reciprocal axes of the conventional cell.", "The remaining notes are on the crystal's structure and ground state.", "In a crystal of molecules, the gap in r²SCAN+rVV10 was typically 35 to 45% narrower than by G₀W₀ in our tests."], "structure": {"cell": {"a": 7.553, "b": 9.053, "c": 7.795, "beta": 112.93}, "sites": [["C", "2a", 0.0434, 0, 0.4243], ["C", "2a", 0.0734, 0.1379, 0.3237], ["C", "2a", 0.1534, 0.0363, 0.6315], ["C", "2a", 0.3296, 0.1164, 0.6291], ["C", "2a", 0.3989, 0.7983, 0.2063], ["C", "2a", 0.4429, 0.2009, 0.8069], ["H", "2a", 0.0184, 0.5821, 0.2423], ["H", "2a", 0.0516, 0.7102, 0.7193], ["H", "2a", 0.1059, 0.1132, 0.2027], ["H", "2a", 0.1042, 0.9015, 0.3876], ["H", "2a", 0.1915, 0.9364, 0.7163], ["H", "2a", 0.1699, 0.8885, 0.0088], ["H", "2a", 0.2152, 0.5568, 0.5949], ["H", "2a", 0.1972, 0.3152, 0.5089], ["H", "2a", 0.2969, 0.7321, 0.242], ["H", "2a", 0.3419, 0.2437, 0.4084], ["H", "2a", 0.343, 0.2674, 0.8452], ["H", "2a", 0.3532, 0.5372, 0.0531], ["H", "2a", 0.4226, 0.039, 0.5953], ["H", "2a", 0.4221, 0.6467, 0.9128], ["H", "2a", 0.4341, 0.0134, 0.9676], ["H", "2a", 0.4624, 0.8812, 0.3159], ["O", "2a", 0.0476, 0.1375, 0.6916], ["O", "2a", 0.1526, 0.4683, 0.6194], ["O", "2a", 0.3052, 0.8679, 0.0304], ["N", "2a", 0.2415, 0.218, 0.4652], ["N", "2a", 0.4689, 0.5918, 0.0399], ["Cl", "2a", 0.1204, 0.4382, 0.0947], ["Cl", "2a", 0.4195, 0.7252, 0.6548]], "relaxed_in": "r²SCAN+rVV10", "starting_structure": "a measured one from the Crystallography Open Database"}, "values": {"r²SCAN_gap_without_the_coupling_eV": 5.92, "r²SCAN_gap_with_the_coupling_eV": 5.92, "valence_top_at": "near k = (0.42, 0, −0.15)", "conduction_bottom_at": "Γ", "valence_spin_splitting_meV": 4, "conduction_spin_splitting_meV": 0, "conduction_spin_splitting_coefficient_α_eV_Å": "under 0.05"}, "ground_state": {"method": "r²SCAN+rVV10", "program": "dft", "energy_above_hull_meV_per_atom": 155, "magnetic_order": "none"}, "notes_on_the_results": {"notes": ["Without the coupling, neither edge is a threefold level that lies clear of the other bands, so no split-off energy is given.", "Spins at the valence edge: the band's two branches lie 4.3 meV apart. The edge lies 0.172 Å⁻¹ from the zone-boundary point k = (0.5, 0, 0), where time reversal makes them meet, and 9.1 meV higher than the band there. That is more than the splitting, so the edge has been moved by something else, and no Rashba coefficient describes it.", "Spins at the conduction edge: the band's two branches lie within 1 meV of each other. Near Γ they have no splitting that is linear in k, or one with a coefficient under 0.05 eV Å.", "The remaining notes are on the crystal's structure and ground state.", "Another structure of this formula, a measured one (COD 2022065) in space group P2_1 too, made of separate Cl and C₆H₁₆O₃N₂ groups whose atoms are bonded differently, lies 34 meV per atom below the crystal."]}, "run_times": {"this_property": ["r²SCAN single point, 2 runs (58 atoms): 5 s (20 k-points) and 16 s (80 k-points) on 16 vCPUs (AMD EPYC).", "r²SCAN single point with band energies, 3 runs (58 atoms, 20 k-points): from 11 s (bands at 15 k-points) to 26 s (bands at 71 k-points) on 16 vCPUs (AMD EPYC), summing to 51 s.", "r²SCAN+SOC single point with band energies (58 atoms, 20 k-points, with a search for the band edges): 16 min on 16 vCPUs (AMD EPYC).", "Together these used 4.5 vCPU-hours."]}}